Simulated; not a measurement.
{"formula": "La2GdMg3Ir2Pd", "space_group": "Amm2", "property": "electric field gradients and quadrupole couplings", "method": {"name": "r²SCAN", "program": "our DFT code", "known_error": "These runs use our DFT code's usual PAW data, as the ground state did."}, "notes": ["The gradients are for atoms at rest. Vzz is the tensor's principal value of largest size. A coupling is the size of eQVzz/h, for the isotope's tabulated quadrupole moment Q (Stone, IAEA, INDC(NDS)-0833, 2021). A site's number counts its element's sites in the structure's order.", "Spin–orbit coupling is left out, which can move the gradients at and beside Gd and Ir. In our tests it moved some heavy elements' by next to nothing, and Bi's in Bi₂Se₃ by over half.", "The gradient at Gd is less sure than the known error says: in our tests on three metals, Gd's was 0.4 to 1.6 times the measured one.", "The gradients are those of the magnetic state, whose order, uneven filling of the orbitals or slight distortion can give a site a gradient or an asymmetry that the structure's symmetry forbids. Where it makes a site's atoms differ, the largest is given. An NQR line leaves out the hyperfine field of that order, which would split it.", "The remaining notes are on the crystal's structure and ground state.", "r²SCAN can choose the wrong magnetic order in a metal."], "caution": "Some of these results are doubtful; see the notes after them.", "structure": {"cell": {"a": 4.102, "b": 13.067, "c": 7.474}, "sites": [["La", "4d", 0, 0.2124, 0], ["Gd", "2a", 0, 0, 0.3696], ["Mg", "2b", 0.5, 0, 0.0336], ["Mg", "4e", 0.5, 0.1174, 0.6643], ["Ir", "4e", 0.5, 0.1626, 0.2872], ["Pd", "2a", 0, 0, 0.7823]], "relaxed_in": "r²SCAN", "starting_structure": "a calculated one from the Open Quantum Materials Database"}, "values": {"sites": {"La": {"Vzz_1e21_V_per_m2": 3.37, "asymmetry": 0.46, "isotope": "139La", "quadrupole_coupling_size_MHz": 16.8, "highest_NQR_line_MHz": 3.51}, "Gd": {"Vzz_1e21_V_per_m2": -7.03, "asymmetry": 0.99, "isotope": "155Gd", "quadrupole_coupling_size_MHz": 216, "highest_NQR_line_MHz": 124}, "Mg1": {"Vzz_1e21_V_per_m2": -0.9, "asymmetry": 0.09, "isotope": "25Mg", "quadrupole_coupling_size_MHz": 4.32, "highest_NQR_line_MHz": 1.29}, "Mg2": {"Vzz_1e21_V_per_m2": 0.51, "asymmetry": 0.83, "isotope": "25Mg", "quadrupole_coupling_size_MHz": 2.45, "highest_NQR_line_MHz": 0.666}, "Ir": {"Vzz_1e21_V_per_m2": 17.3, "asymmetry": 0.36, "Vzz_axis": "along a", "isotope": "191Ir", "quadrupole_coupling_size_MHz": 342, "highest_NQR_line_MHz": 175}, "Pd": {"Vzz_1e21_V_per_m2": 2.33, "asymmetry": 0.77, "isotope": "105Pd", "quadrupole_coupling_size_MHz": 37.2, "highest_NQR_line_MHz": 10.2}}}, "ground_state": {"method": "r²SCAN", "program": "our DFT code", "energy_above_hull_meV_per_atom": 3, "magnetic_order": "ferromagnetic", "kind_of_order_is_decided_in_this_method": false}, "notes_on_the_results": {"notes": ["By Löwdin's projections in our DFT code, Ir's d orbitals hold 8.30 electrons, and dxy + dx²−y² − (dxz + dyz)/2 − dz² is +0.02, with z along the axis of Vzz. These counts move charge from anions to cations, so they compare only between sites with like neighbours, and to about 0.03 electron. A positive imbalance makes Vzz more positive, but uneven p orbitals, which aren't counted, often outweigh it.", "The gradient at Pd is what is left of large parts that cancel. In our repeats of gradients over 0.3 × 10²¹ V/m² that passed our other checks, our DFT code's and VASP's sizes differed by over a quarter at 3 of 36 sites of Pd.", "The gradient at Ir is less sure than the known error says.", "At La, Gd, Mg1, Mg2 and Pd, a coarser mesh of k-points may change the gradient by up to a quarter, or by 0.04 × 10²¹ V/m² where it is small.", "Where the asymmetry is near 1, Vzz's sign and axis say little.", "The remaining notes are on the crystal's structure and ground state.", "The magnetic order is undecided, since the lowest states are too close to rank with confidence."]}, "run_times": {"this_property": ["Our DFT code, r²SCAN single point with electric field gradients (9 atoms, 1,920 k-points, spin-polarised): 6.6 min on 16 vCPUs (Intel Xeon).", "Our DFT code, r²SCAN single point with electric field gradients on a coarser k-mesh as a check (9 atoms, 1,040 k-points, spin-polarised): 2.6 min on 16 vCPUs (Intel Xeon).", "Our DFT code, r²SCAN single point (9 atoms, 480 k-points, spin-polarised): 1.9 min on 16 vCPUs (Intel Xeon).", "Together these used 3.0 vCPU-hours."]}}